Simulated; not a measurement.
{"conductor": "Re (hcp)", "space_group": "P6_3/mmc (194)", "shape": "a free-standing wire along [2-1-10]", "atoms_in_the_bare_cut's_repeat": "Re6", "nominal_diameter_nm_at_r²SCAN's_lattice": 0.64, "series": ["The wires of Re (hcp) along [2-1-10]"], "about": "The ballistic conductance counts the channels that are open along the current, with the atoms at rest. It's the most that this perfect periodic structure could pass, with ideal contacts, and isn't a resistivity: a real line conducts far less once it's longer than a mean free path, and roughness can scatter its surface's states most.", "method": "Plane-wave PAW DFT in VASP, in r²SCAN, PBEsol, RPBE and PBEsol+SOC, at 450 eV, with the datasets Re, about 11 Å of vacuum and no dipole correction. The structure is r²SCAN's, and in PBEsol and RPBE it's scaled evenly to that method's own bulk volume, without being relaxed again. PBEsol+SOC adds spin–orbit coupling to PBEsol's converged potential, without further self-consistency. The self-consistent run, which gives the work function, has a Gaussian smearing of 0.06 eV, and k-points that span 60 Å or more. In its fixed potential we took the bands and their slopes at 99 k-points in r²SCAN, on a mesh that is 5 times as fine near the Fermi level. Our own script then continued each level linearly across its cell of that mesh, found the chemical potential at 300 K, and averaged the number of open channels over the electrons' energies. The bulk's values are calculated likewise, along the same direction. The nominal diameter and cross-section are those of a cylinder that holds the conductor's atoms at the bulk's mean volume for an atom. The excess energy is at 0 K, over as much of the bulk crystal as its atoms make. 1 fΩ m² is 10⁻¹⁵ Ω m², and one quantum is 77.5 µS.", "structure_found_by": "Of the round cuts of about this diameter through the crystal, we took the one that breaks the fewest bonds for its girth, by a count of bonds and not by DFT. It keeps r²SCAN's bulk lattice along its axis, in the shortest repeat. PBEsol relaxed all its atoms, both as cut and from a shaken start with no symmetry. The shaken one ended 0.290 eV lower, and r²SCAN then relaxed that. Longer repeats and other packings weren't searched, so it needn't be the lowest form, and a real wire might reconstruct or break up. r²SCAN's relaxation has 0.1 eV of smearing, and k-points that span 80 Å or more. With those it also tried a start with parallel moments and one with mixed signs. No moment of 0.1 μB stayed that lowers the cell by 3 meV, so the final runs start with no spin. r²SCAN was also searched again with its final run's settings, from parallel and mixed moments, and the lowest settled state is taken if it's over 3 meV lower, in that method alone and with no further relaxation.", "tests": "Our sums gave free electrons' exact conductance within 1% in one, two and three dimensions, but they can miscount at a node or a small gap, usually upwards, unless the mesh there is very fine. Several metals' bulk conductances are within about 1% of those that a second code, our DFT code, gave by another method, and CoSi's and CuAl2's within 3%. A finer mesh moved most tested bulks' by at most about 1%. In six wires, of Cu, Ru, Mo, NiAl, CoSi and NbAs, a cutoff of 600 eV, 5 Å more vacuum or denser k-points in the self-consistent run moved r²SCAN's conductance by at most 1.3%, its excess energy by 0.2% and its work function by 0.09 eV (2%). Two other settings matter more. ", "lab_check": "The conductance hasn't been checked against measurements. The work functions missed our check, on 24 clean faces of ten elements, in films of 1.5 nm or more, against Derry, Kern and Worth's recommended values (as arXiv:1902.07811 quotes them). On average r²SCAN's were 0.28 eV (5.9%) off, PBEsol's 0.20 eV (4.2%) and RPBE's 0.41 eV (8.7%), mostly too low, where our mark was 5%. Their changes between faces were 38 to 43% off, against a mark of 35%, though about 89% had the right sign.", "results": {"r²SCAN": {"ballistic_conductance_along": {"[2-1-10]": {"in_quanta_of_2e2_over_h": 5.27, "per_area_of_the_cross_section_per_fOhm_m2": 1.28, "the_bulk's_per_fOhm_m2": 1.11, "over_the_bulk's": 1.15, "quanta_with_the_chemical_potential_shifted_by_eV": {"-0.2": 5.03, "-0.1": 5.01, "+0.1": 5.37, "+0.2": 5.12}, "conductivity_over_the_bulk's_if_all_states_had_one_lifetime": 1.07}}, "density_of_states_at_the_chemical_potential_per_eV_and_atom_of_the_conductor": 0.946, "the_bulk's_density_of_states": 0.708, "work_function_eV": 4.28, "excess_energy_eV_per_atom": 2.033, "excess_energy_per_nominal_surface_J_m2": 3.54}, "PBEsol": {"lengths_scaled_by": 0.9967, "ballistic_conductance_along": {"[2-1-10]": {"in_quanta_of_2e2_over_h": 6.13, "per_area_of_the_cross_section_per_fOhm_m2": 1.49, "the_bulk's_per_fOhm_m2": 1.16, "over_the_bulk's": 1.29, "quanta_with_the_chemical_potential_shifted_by_eV": {"-0.2": 5.14, "-0.1": 5.05, "+0.1": 5.77, "+0.2": 5.04}, "conductivity_over_the_bulk's_if_all_states_had_one_lifetime": 1.1}}, "density_of_states_at_the_chemical_potential_per_eV_and_atom_of_the_conductor": 1.39, "the_bulk's_density_of_states": 0.742, "work_function_eV": 4.4, "excess_energy_eV_per_atom": 2.16, "excess_energy_per_nominal_surface_J_m2": 3.78}, "RPBE": {"lengths_scaled_by": 1.0086, "ballistic_conductance_along": {"[2-1-10]": {"in_quanta_of_2e2_over_h": 5.57, "per_area_of_the_cross_section_per_fOhm_m2": 1.33, "the_bulk's_per_fOhm_m2": 1.1, "over_the_bulk's": 1.21, "quanta_with_the_chemical_potential_shifted_by_eV": {"-0.2": 5.19, "-0.1": 5.02, "+0.1": 5.42, "+0.2": 5.06}, "conductivity_over_the_bulk's_if_all_states_had_one_lifetime": 1.07}}, "density_of_states_at_the_chemical_potential_per_eV_and_atom_of_the_conductor": 1.27, "the_bulk's_density_of_states": 0.775, "work_function_eV": 4.18, "excess_energy_eV_per_atom": 1.814, "excess_energy_per_nominal_surface_J_m2": 3.1}, "PBEsol+SOC": {"lengths_scaled_by": 0.9967, "ballistic_conductance_along": {"[2-1-10]": {"in_quanta_of_2e2_over_h": 5.6, "per_area_of_the_cross_section_per_fOhm_m2": 1.37, "the_bulk's_per_fOhm_m2": 0.973, "over_the_bulk's": 1.41, "quanta_with_the_chemical_potential_shifted_by_eV": {"-0.2": 5.15, "-0.1": 5.02, "+0.1": 5.8, "+0.2": 4.77}, "conductivity_over_the_bulk's_if_all_states_had_one_lifetime": 1.29}}, "density_of_states_at_the_chemical_potential_per_eV_and_atom_of_the_conductor": 1.12, "the_bulk's_density_of_states": 0.667}}, "agreement_on_the_conductance_per_area": {"[2-1-10]": {"range_across_methods_as_percent_of_their_mean": 16, "it_is": "above the bulk's in every method"}}, "inside_the_wire": {"about": "In r²SCAN. The shares of the conductance along [2-1-10] weigh each state by its projections on the atoms' spheres, which favour d orbitals.", "a_bond_joins_atoms_of_the_ideal_cut_within_A": 3.29, "percent_of_the_bulk's_bonds_lost": 39, "mean_change_in_a_bond's_length_percent": -2.7, "widest_distance_across_between_nuclei_A": 4.8, "percent_of_atoms_that_lost_a_bond": 100, "percent_of_the_conductance_on_those": 100}, "structure_in_r²SCAN": {"repeat_A": [[2.7583, 0.0, 0.0]], "currents'_directions": {"[2-1-10]": [1.0, 0.0, 0.0]}, "atoms_A": [["Re", 1.252, 4.804, 7.024], ["Re", 0.072, 2.558, 7.018], ["Re", 1.737, 3.193, 4.861], ["Re", -0.314, 5.372, 4.894], ["Re", 1.736, 3.181, 9.178], ["Re", -0.315, 5.362, 9.157]]}, "run_times": ["r²SCAN relaxation of a bulk crystal, in VASP, 2 runs (2 atoms): 23 to 32 s each on 16 vCPUs (AMD EPYC).", "r²SCAN bands of a bulk crystal, in VASP (2 atoms): 216 s on 16 vCPUs (AMD EPYC).", "PBEsol relaxation of a bulk crystal, in VASP, 2 runs (2 atoms): 10 to 29 s each on 16 vCPUs (AMD EPYC).", "PBEsol bands of a bulk crystal, in VASP (2 atoms): 91 s on 16 vCPUs (Intel Xeon).", "RPBE relaxation of a bulk crystal, in VASP, 2 runs (2 atoms): 10 to 31 s each on 16 vCPUs (AMD EPYC, Intel Xeon).", "RPBE bands of a bulk crystal, in VASP (2 atoms): 67 s on 16 vCPUs (AMD EPYC).", "PBEsol bands with spin–orbit coupling of a bulk crystal, in VASP (2 atoms): 320 s on 16 vCPUs (Intel Xeon).", "PBEsol relaxation of a wire, in VASP, which ended unfinished (6 atoms): 635 s on 16 vCPUs (Intel Xeon).", "PBEsol relaxation of a wire, in VASP, 2 runs (6 atoms): 32 to 97 s each on 16 vCPUs (AMD EPYC, Intel Xeon).", "r²SCAN relaxation of a wire, in VASP (6 atoms): 177 s on 16 vCPUs (Intel Xeon).", "r²SCAN single point of a wire, in VASP, 4 runs (6 atoms): 206 to 754 s each on 16 vCPUs (AMD EPYC, Intel Xeon).", "r²SCAN bands of a wire, in VASP (6 atoms): 501 s on 16 vCPUs (Intel Xeon).", "r²SCAN single point of a bulk crystal, in VASP (2 atoms): 64 s on 16 vCPUs (AMD EPYC).", "PBEsol bands of a wire, in VASP (6 atoms): 257 s on 16 vCPUs (Intel Xeon).", "PBEsol single point of a bulk crystal, in VASP (2 atoms): 40 s on 16 vCPUs (Intel Xeon).", "RPBE bands of a wire, in VASP (6 atoms): 245 s on 16 vCPUs (AMD EPYC).", "RPBE single point of a bulk crystal, in VASP (2 atoms): 59 s on 16 vCPUs (AMD EPYC).", "PBEsol bands with spin–orbit coupling of a wire, in VASP (6 atoms): 1,766 s on 16 vCPUs (Intel Xeon)."]}